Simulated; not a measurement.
{"formula": "K2SnSbH", "space_group": "P2_1/m", "property": "band gap", "method": {"name": "HSE06, without phonons or spin–orbit coupling, but for the values that name the coupling", "program": "dft", "known_error": "In our tests on 27 semiconductors to which it gave under 1 eV, HSE06 missed the measured gap by 0.2 eV on average."}, "notes": ["The change that spin–orbit coupling makes to the gap is from HSE06 made self-consistent with it.", "Coordinates of k are in the reciprocal axes of the conventional cell."], "values": {"band_gap_eV": 0.95, "gap_type": "direct", "valence_top_at": "zone-boundary point k = (0.5, 0, −0.5)", "conduction_bottom_at": "zone-boundary point k = (0.5, 0, −0.5)", "least_direct_gap_eV": 0.95, "band_gap_with_spin_orbit_eV": 0.91, "least_direct_gap_with_spin_orbit_eV": 0.91}, "structure": {"cell": {"a": 6.857, "b": 4.395, "c": 10.612, "beta": 102.56}, "sites": [["K", "2e", 0.1997, 0.25, 0.4105], ["K", "2e", 0.7076, 0.25, 0.9319], ["Sn", "2e", 0.6645, 0.25, 0.3167], ["Sb", "2e", 0.1586, 0.25, 0.7965], ["H", "2e", 0.416, 0.25, 0.2079]], "relaxed_in": "r²SCAN+rVV10", "starting_structure": "a calculated one from the Alexandria database"}, "ground_state": {"method": "r²SCAN+rVV10", "program": "dft", "energy_above_hull_meV_per_atom": 0, "band_gap_eV": 0.7, "band_gap_with_spin_orbit_eV": 0.67, "magnetic_order": "none"}, "run_times": {"this_property": ["HSE06 single point with band energies, 2 runs (10 atoms): 8 s (12 k-points, bands at 1 k-point) and 19 s (60 k-points, bands at 3 k-points) on 16 vCPUs (AMD EPYC).", "HSE06+SOC single point with band energies (10 atoms, 12 k-points, bands at 1 k-point): 35 s on 16 vCPUs (AMD EPYC).", "Together these used 17 vCPU-minutes."]}}